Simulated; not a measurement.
{"title": "Al(CH₃)₃(g) → Al(CH₃)₂* + CH₃*, at the two atoms of one dimer (bare As and bare As) on GaAs(001)-c(4×4)β", "sort": "dissociative adsorption", "process": "epitaxy on GaAs from the vapour, or its doping, pretreatment or contamination", "equation": "Al(CH₃)₃(g) → Al(CH₃)₂* + CH₃*", "surface": "GaAs(001)-c(4×4)β: blocks of three As dimers on a whole layer of As. It is clean. The site is the two atoms of one dimer (As and As), which are bare. That dimer is the middle one of its block. In the equation, * marks a group on the surface.", "molecules": ["trimethylaluminium"], "series": [{"series": "dissociative adsorption, as the reaction changes (crystal: GaAs; face: (001)-c(4×4)β; cover of the other sites: none; at the two atoms of one dimer (bare As and bare As))", "what_changes": "the reaction", "here": "Al(CH₃)₃(g) → Al(CH₃)₂* + CH₃*"}, {"series": "dissociative adsorption, as the crystal changes (reaction: Al(CH₃)₃(g) → Al(CH₃)₂* + CH₃*; face: (001)-c(4×4)β; cover of the other sites: none; at the two atoms of one dimer (bare As and bare As))", "what_changes": "the crystal", "here": "GaAs"}, {"series": "dissociative adsorption, as the face changes (reaction: Al(CH₃)₃(g) → Al(CH₃)₂* + CH₃*; crystal: GaAs; cover of the other sites: none)", "what_changes": "the face", "here": "(001)-c(4×4)β, at the two atoms of one dimer (bare As and bare As)"}], "method": {"slab": "The slab has 8 atomic layers, and was built at the bulk's r²SCAN+rVV10 lattice constants. Its lowest two layers are held, as is the underside's ending of H on three dangling bonds in four. The top's reconstruction and cover were chosen, and weren't tested against others. For this record DFT relaxed all but the 28 held atoms of the slab's 74 (Ga₂₄As₃₈H₁₂), in a periodic cell of 11.30 by 11.30 Å at 90° (1.28 nm²) that is 27.5 Å high.", "dft": "Plane-wave PAW DFT in our DFT code, with a cutoff of 510 eV (around which the plane waves fade out), a 2×2 mesh of k-points shifted from Γ by 0.5 and 0.5 of a step, Gaussian smearing of 0.02 eV and a dipole correction. Each gas is one molecule in a box, at the same cutoff. Structures were converged on r²SCAN+rVV10's own forces, to 0.03 eV/Å unless a doubt says otherwise, by our optimiser, in which a learned potential only chooses the next point. Each energy is then a single point with a search for lower electronic states, magnetic ones included. The values in HSE06-D3(BJ), rev-vdW-DF2 and RPBE are such single points on r²SCAN+rVV10's structures, and not those methods' own minima or saddles. RPBE has no dispersion term, so can put a state that dispersion binds, as it does a large adsorbed molecule, far too high.", "search": "Paths were searched with the potential PET-MAD (PET-MAD-S 1.6, learned from r²SCAN without spin), with D3(BJ) added. From 2 choices of reacting atoms it relaxed 112 poses with the bonds half made, tried to climb from 16 of them to saddles, and drove the bonds from 26 other starts, and found 8 paths, repeats included. One of the lowest paths was then tried in DFT. Each saddle has a negative curvature in DFT, and was followed down on both sides. A lower path, or another reaction altogether, may exist. Any barrier between the gas and the path's start wasn't searched for in DFT.", "zero_point_terms": "They are harmonic, from the vibrations of 19 atoms at and around the reacting bonds, with all the others held. Each is for r²SCAN+rVV10's own states, and needn't suit a method whose value is between others.", "warnings": "The optimiser's points go through the program's interface for dynamics, which can warn of a trajectory's energy whenever the search jumps to an unrelated structure. A real change of electronic state at a given structure shows against its single point, and is then listed as a doubt."}, "known_errors": ["This sort of step missed our check against measurements. Against 3 measured activation energies of hydrides' and HCl's sticking on Si(001) and Ge(001), with zero-point terms added and the lowest of our mechanisms for each, r²SCAN+rVV10 was off by 0.33 eV on average (98% of their mean size), and too low in each. On the same structures the error was 0.26 eV (77%) in HSE06-D3(BJ), 0.21 eV (62%) in rev-vdW-DF2, 0.19 eV (57%) in RPBE. An apparent activation energy of sticking is only a rough measure of the saddle's energy from the gas.", "In 94 random steps of this kind, a second search with two to four times the tries found a path more than 0.1 eV lower, or one with no barrier, in 6, where barriers averaged 1.0 eV. Six slower ones hadn't ended, and neither search can find a mechanism that wasn't among its routes.", "On our structures, mostly of non-metals, VASP's single points repeated 133 of r²SCAN+rVV10's barriers to 0.008 eV on average (1% of their mean size), and 159 reaction energies to 0.012 eV (1%). A finer k-mesh moved such values by under 0.01 eV on average (under 1%), and by 0.17 eV at most.", "Energies are electronic ones, extrapolated to no smearing, with no zero-point, thermal or entropy terms and no spin–orbit coupling. They hold for this slab and coverage, and the slab's size wasn't varied for this case."], "reacting_bonds": {"site_and_mechanism": "Al(CH₃)₂ goes to a surface As atom and CH₃ to the other", "bonds_to_form": ["Al75–As4", "C76–As6"], "bonds_to_break": ["Al75–C76"], "bonds_free_to_break_or_stay": ["As4–As6"]}, "outcome": "One saddle was found on the path.", "values": [{"quantity": "barrier", "definition": "The energy of the saddle less that of the path's start.", "eV": {"r²SCAN+rVV10": 1.4, "HSE06-D3(BJ)": 1.41, "rev-vdW-DF2": 1.45, "RPBE": 1.63}, "agreement": "The slab's 3 methods with dispersion span 0.05 eV, or 4% of r²SCAN+rVV10's value.", "zero_point_term_to_add_eV": {"r²SCAN+rVV10": 0.02}}, {"quantity": "saddle's energy from the gas", "definition": "The energy of the saddle less that of the reactants apart. It's negative where the saddle lies below the gas's level.", "eV": {"r²SCAN+rVV10": 0.75, "HSE06-D3(BJ)": 0.58, "rev-vdW-DF2": 0.88, "RPBE": 1.75}, "agreement": "The slab's 3 methods with dispersion agree on the sign, and span 0.30 eV, or 40% of r²SCAN+rVV10's value. RPBE, without dispersion, has the same sign as r²SCAN+rVV10.", "zero_point_term_to_add_eV": {"r²SCAN+rVV10": 0.06}}, {"quantity": "reverse barrier", "definition": "The energy of the saddle less that of the path's end.", "eV": {"r²SCAN+rVV10": 1.88, "HSE06-D3(BJ)": 1.99, "rev-vdW-DF2": 1.71, "RPBE": 1.67}, "agreement": "The slab's 3 methods with dispersion span 0.28 eV, or 15% of r²SCAN+rVV10's value.", "zero_point_term_to_add_eV": {"r²SCAN+rVV10": -0.05}}, {"quantity": "largest rise", "definition": "Each method's own largest rise from one state to a later one, between the reactants and the products, among the states that it calculated. In r²SCAN+rVV10 it's from the path's start to the saddle.", "eV": {"r²SCAN+rVV10": 1.4, "HSE06-D3(BJ)": 1.41, "rev-vdW-DF2": 1.45, "RPBE": 1.75}, "agreement": "The slab's 3 methods with dispersion span 0.05 eV, or 4% of r²SCAN+rVV10's value.", "zero_point_term_to_add_eV": {"r²SCAN+rVV10": 0.02}}, {"quantity": "adsorption energy", "definition": "The energy of the path's start less that of the reactants apart. It's negative where the gas binds, before it reacts. Only places near the reacting sites were searched.", "eV": {"r²SCAN+rVV10": -0.64, "HSE06-D3(BJ)": -0.83, "rev-vdW-DF2": -0.57, "RPBE": 0.12}, "agreement": "The slab's 3 methods with dispersion agree on the sign, and span 0.26 eV, or 41% of r²SCAN+rVV10's value. RPBE, without dispersion, has the opposite sign to r²SCAN+rVV10.", "zero_point_term_to_add_eV": {"r²SCAN+rVV10": 0.04}}, {"quantity": "reaction energy", "definition": "The energy of the path's end less that of the reactants apart. It's negative where the step releases energy. The product is the minimum in which this path ends, and may not be the lowest.", "eV": {"r²SCAN+rVV10": -1.13, "HSE06-D3(BJ)": -1.41, "rev-vdW-DF2": -0.84, "RPBE": 0.08}, "agreement": "The slab's 3 methods with dispersion agree on the sign, and span 0.57 eV, or 50% of r²SCAN+rVV10's value. RPBE, without dispersion, has the opposite sign to r²SCAN+rVV10.", "zero_point_term_to_add_eV": {"r²SCAN+rVV10": 0.11}}], "rate_constants": {"about": "log₁₀ of rates in s⁻¹ over one saddle at one site, by harmonic transition-state theory. Each takes its method's energies, and r²SCAN+rVV10's quantum vibrations of the atoms that the zero-point terms cover, with those under 50 cm⁻¹ raised to that. The spread is that of the methods with dispersion. It isn't the whole error, since tunnelling, other paths, anharmonic motion and the other atoms' entropy are left out. None is given where a barrier is too low for the theory, or from a molecule that the method binds by under 3kT. They haven't been checked against measurements, and aren't rates of growth or etching.", "tables": [{"of": "From the gas over the saddle. It's for a free site and an ideal gas at 1 Torr, and holds while adsorbed molecules mostly desorb again. None is given where they would mostly fill the site.", "rates": [{"celsius": 400, "log10_per_second": {"r²SCAN+rVV10": -6.2, "HSE06-D3(BJ)": -4.9, "rev-vdW-DF2": -7.1, "RPBE": -13.6}, "spread_in_decades": 2.2}, {"celsius": 550, "log10_per_second": {"r²SCAN+rVV10": -5.0, "HSE06-D3(BJ)": -3.9, "rev-vdW-DF2": -5.7, "RPBE": -11.1}, "spread_in_decades": 1.8}, {"celsius": 700, "log10_per_second": {"r²SCAN+rVV10": -4.1, "HSE06-D3(BJ)": -3.2, "rev-vdW-DF2": -4.8, "RPBE": -9.3}, "spread_in_decades": 1.6}]}, {"of": "From the path's start over the saddle. The molecule can desorb instead, so this doesn't rank gases by how readily they react.", "rates": [{"celsius": 400, "log10_per_second": {"r²SCAN+rVV10": 1.6, "HSE06-D3(BJ)": 1.5, "rev-vdW-DF2": 1.2, "RPBE": null}, "spread_in_decades": 0.4}, {"celsius": 550, "log10_per_second": {"r²SCAN+rVV10": 3.5, "HSE06-D3(BJ)": 3.5, "rev-vdW-DF2": 3.2, "RPBE": null}, "spread_in_decades": 0.3}, {"celsius": 700, "log10_per_second": {"r²SCAN+rVV10": 4.9, "HSE06-D3(BJ)": 4.8, "rev-vdW-DF2": 4.6, "RPBE": null}, "spread_in_decades": 0.3}]}, {"of": "Backwards from the path's end over the saddle.", "rates": [{"celsius": 400, "log10_per_second": {"r²SCAN+rVV10": -0.7, "HSE06-D3(BJ)": -1.6, "rev-vdW-DF2": 0.5, "RPBE": 0.9}, "spread_in_decades": 2.1}, {"celsius": 550, "log10_per_second": {"r²SCAN+rVV10": 1.8, "HSE06-D3(BJ)": 1.1, "rev-vdW-DF2": 2.9, "RPBE": 3.1}, "spread_in_decades": 1.8}, {"celsius": 700, "log10_per_second": {"r²SCAN+rVV10": 3.6, "HSE06-D3(BJ)": 3.0, "rev-vdW-DF2": 4.5, "RPBE": 4.7}, "spread_in_decades": 1.5}]}]}, "states": {"about": "All of these are r²SCAN+rVV10's, unless a key names another method. An atom's number is its place in the cell, and a bonded neighbour is any atom within about 1.3 times the sum of the covalent radii, which at a saddle can be a mere contact. Energies count from the surface before the step, with any arriving gas far away. An imaginary wavenumber is from DFT's curvature along a direction that the optimiser's model gave, so its size is a lower limit. Bader's charges are left out where their basins were doubtful, and on a slab with covalent bonds between like atoms, where their signs can mislead. Löwdin's are on another scale, and are too positive by the electrons that their orbitals miss, as their mean shows. A slab's gap and edges are those of the whole thin slab at its k-points, surface states and underside included, so they aren't the material's own. Those points omit Γ, so they can overstate even the slab's gap, and serve only to compare states. Where a molecule has no bound empty level, its LUMO is a state of its box. The dipole is the whole cell's, and is positive where its positive end is on top.", "in_order": [{"state": "the surface before the step", "is": "a minimum", "lengths_Å": {"As4–As6": 2.57}, "bonded_neighbours_Å": {"As4": "As10 2.50, As11 2.50, As6 2.57", "As6": "As12 2.50, As14 2.50, As4 2.57"}, "loewdin_charges_e": {"As4": 0.08, "As6": 0.08, "mean of all atoms": 0.03}, "gap_eV": {"r²SCAN+rVV10": 1.23, "HSE06-D3(BJ)": 1.66}, "band_edges_from_the_vacuum_eV": {"r²SCAN+rVV10": {"highest_filled": -5.29, "lowest_empty": -4.06}, "HSE06-D3(BJ)": {"highest_filled": -5.51, "lowest_empty": -3.84}}, "dipole_e_Å": -0.42}, {"state": "the arriving gas", "is": "a molecule of AlC₃H₉", "lengths_Å": {"Al75–C76": 1.95}, "bonded_neighbours_Å": {"Al75": "C84 1.95, C80 1.95, C76 1.95", "C76": "H78 1.09, H79 1.09, H77 1.10, Al75 1.95"}, "loewdin_charges_e": {"Al75": 1.21, "C76": -0.89, "mean of all atoms": 0.03}, "homo_lumo_gap_eV": {"r²SCAN+rVV10": 5.76, "HSE06-D3(BJ)": 6.41}}, {"state": "the path's start", "is": "a minimum", "energy_eV": -0.64, "lengths_Å": {"Al75–As4": 4.28, "C76–As6": 3.52, "Al75–C76": 1.97, "As4–As6": 2.56}, "bonded_neighbours_Å": {"As4": "As11 2.50, As10 2.50, As6 2.56", "As6": "As14 2.49, As12 2.49, As4 2.56, Al75 2.72", "Al75": "C84 1.97, C76 1.97, C80 1.97, As6 2.72", "C76": "H79 1.09, H78 1.09, H77 1.10, Al75 1.97"}, "loewdin_charges_e": {"As4": 0.11, "As6": 0.15, "Al75": 0.98, "C76": -0.86, "mean of all atoms": 0.03}, "gap_eV": {"r²SCAN+rVV10": 1.19, "HSE06-D3(BJ)": 1.63}, "dipole_e_Å": -0.6, "other_bonds_since_the_reactants": "As6–Al75 formed"}, {"state": "the saddle", "is": "a saddle", "energy_eV": 0.75, "lengths_Å": {"Al75–As4": 4.08, "C76–As6": 2.13, "Al75–C76": 2.45, "As4–As6": 2.99}, "angles_deg": {"C76–Al75–As4": 98, "As6–As4–Al75": 36, "Al75–C76–As6": 63, "As4–As6–C76": 162}, "imaginary_wavenumber_per_cm": 88, "bonded_neighbours_Å": {"As4": "As11 2.45, As10 2.45, As6 2.99", "As6": "C76 2.13, Al75 2.42, As14 2.51, As12 2.51, As4 2.99", "Al75": "C80 1.94, C84 1.94, C76 2.45, As6 2.42", "C76": "H79 1.09, H78 1.09, H77 1.11, As6 2.13, Al75 2.45"}, "loewdin_charges_e": {"As4": -0.2, "As6": 0.26, "Al75": 1.01, "C76": -0.68, "mean of all atoms": 0.03}, "gap_eV": {"r²SCAN+rVV10": 0.79, "HSE06-D3(BJ)": 1.14}, "dipole_e_Å": 0.04, "other_bonds_since_the_reactants": "As6–Al75 formed"}, {"state": "the path's end", "is": "a minimum", "energy_eV": -1.13, "lengths_Å": {"Al75–As4": 2.51, "C76–As6": 1.96, "Al75–C76": 3.77, "As4–As6": 4.04}, "bonded_neighbours_Å": {"As4": "As10 2.48, As11 2.48, Al75 2.51", "As6": "C76 1.96, As14 2.48, As12 2.48, Al75 2.60", "Al75": "C80 1.96, C84 1.97, As4 2.51, As6 2.60", "C76": "H79 1.09, H78 1.09, H77 1.09, As6 1.96"}, "loewdin_charges_e": {"As4": -0.1, "As6": 0.36, "Al75": 0.73, "C76": -0.61, "mean of all atoms": 0.03}, "gap_eV": {"r²SCAN+rVV10": 1.25, "HSE06-D3(BJ)": 1.71}, "dipole_e_Å": -0.23, "other_bonds_since_the_reactants": "As6–Al75 formed"}]}, "structures": {"about": "Positions in Å of the reacting groups and the atoms that hold them, with the vacuum along +z. The slab is periodic in its plane, so two bonded atoms may be printed a cell apart. The minima and saddles are r²SCAN+rVV10's.", "the path's start": "As4 6.18 6.19 16.73; As6 7.99 8.00 16.66; As10 7.18 4.40 15.29; As11 4.40 7.18 15.28; As12 9.83 7.04 15.28; As14 7.04 9.84 15.28; Al75 8.86 8.42 19.21; C76 10.71 8.87 18.72; H77 11.27 9.12 19.63; H78 11.25 8.04 18.24; H79 10.79 9.74 18.07; C80 8.44 6.60 19.84; H81 8.87 6.46 20.84; H82 7.36 6.42 19.94; H83 8.85 5.80 19.22; C84 7.67 9.89 19.74; H85 6.60 9.64 19.69; H86 7.87 10.17 20.78; H87 7.82 10.80 19.14", "the saddle": "As4 6.14 6.14 16.67; As6 8.26 8.25 16.71; As10 7.11 4.36 15.29; As11 4.36 7.11 15.29; As12 9.91 6.99 15.30; As14 7.01 9.91 15.32; Al75 8.41 8.49 19.12; C76 9.76 9.59 17.40; H77 9.50 10.20 18.29; H78 10.69 9.04 17.60; H79 9.94 10.34 16.63; C80 9.69 7.31 19.98; H81 10.05 7.75 20.92; H82 9.21 6.36 20.24; H83 10.55 7.07 19.36; C84 7.18 9.73 19.95; H85 6.20 9.26 20.10; H86 7.55 10.03 20.93; H87 7.01 10.63 19.36", "the path's end": "As4 5.48 5.47 16.80; As6 8.33 8.33 16.73; As10 7.13 4.34 15.33; As11 4.35 7.13 15.33; As12 9.90 7.08 15.29; As14 7.07 9.91 15.29; Al75 6.88 6.88 18.33; C76 9.51 9.51 17.75; H77 8.89 10.14 18.39; H78 10.16 8.88 18.36; H79 10.12 10.14 17.09; C80 8.17 5.85 19.39; H81 8.44 6.45 20.27; H82 7.69 4.94 19.77; H83 9.10 5.54 18.91; C84 5.80 8.15 19.39; H85 4.83 7.71 19.63; H86 6.33 8.31 20.34; H87 5.61 9.13 18.96"}, "run_times": ["relaxations with the learned potential PET-MAD and D3(BJ) (74 atoms): 26 s on 8 vCPUs (AMD EPYC).", "search for the step's paths with the learned potential PET-MAD and D3(BJ) (87 atoms): 3,100 s on 16 vCPUs (AMD EPYC).", "r²SCAN+rVV10 relaxation in our DFT code, with the learned potential PET-MAD choosing the steps, 3 runs (74 to 87 atoms): 61 to 475 s each on 16 vCPUs (AMD EPYC, Intel Xeon).", "r²SCAN+rVV10 single point in our DFT code, with a search for lower electronic states, 6 runs (74 to 87 atoms): 113 to 418 s each on 16 vCPUs (AMD EPYC, Intel Xeon).", "r²SCAN+rVV10 relaxation of a molecule in our DFT code, with the learned potential PET-MAD choosing the steps (13 atoms): 23 s on 8 vCPUs (AMD EPYC).", "r²SCAN+rVV10 single point of a molecule in our DFT code, with a search for lower electronic states (13 atoms): 24 s on 8 vCPUs (AMD EPYC).", "r²SCAN+rVV10 search for saddles and their ends in our DFT code, with the learned potential PET-MAD choosing the steps (87 atoms): 1,233 s on 16 vCPUs (Intel Xeon).", "rev-vdW-DF2 single point of a molecule in our DFT code, with a search for lower electronic states (13 atoms): 16 s on 8 vCPUs (AMD EPYC).", "RPBE single point of a molecule in our DFT code, with a search for lower electronic states (13 atoms): 10 s on 8 vCPUs (AMD EPYC).", "HSE06-D3(BJ) single point of a molecule in our DFT code, with a search for lower electronic states (13 atoms): 24 s on 8 vCPUs (AMD EPYC).", "rev-vdW-DF2 single point in our DFT code, with a search for lower electronic states (74 atoms): 330 s on 16 vCPUs (AMD EPYC 9755).", "RPBE single point in our DFT code, with a search for lower electronic states (74 atoms): 81 s on 16 vCPUs (AMD EPYC).", "HSE06-D3(BJ) single point in our DFT code, with a search for lower electronic states (74 atoms): 681 s on 16 vCPUs (AMD EPYC).", "rev-vdW-DF2 single points on 3 structures in our DFT code, with a search for lower electronic states (87 atoms): 474 s on 16 vCPUs (Intel Xeon).", "RPBE single points on 3 structures in our DFT code, with a search for lower electronic states (87 atoms): 763 s on 16 vCPUs (Intel Xeon).", "HSE06-D3(BJ) single points on 3 structures in our DFT code, with a search for lower electronic states (87 atoms): 2,635 s on 16 vCPUs (AMD EPYC).", "r²SCAN+rVV10 force constants by finite differences in our DFT code, 4 runs (74 to 87 atoms): 542 to 3,177 s each on 16 vCPUs (AMD EPYC, Intel Xeon).", "r²SCAN+rVV10 force constants by finite differences in our DFT code (13 atoms): 209 s on 8 vCPUs (AMD EPYC)."]}